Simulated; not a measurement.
{"formula": "AgMgCr2O8", "space_group": "C2/m", "property": "refractive index and optical absorption", "method": {"name": "r²SCAN by independent particles, moved to HSE06's gap, without excitons, local fields, phonons or spin–orbit coupling", "program": "dft", "known_error": "We have no test on magnets, and in our tests on 54 other crystals with direct gaps over 1.2 eV, it missed the refractive index measured below the gap by 3% on average."}, "notes": ["The onsets share the error of HSE06's gap. We have no test on such magnets, and in our tests on 44 magnetic insulators of 3d metals HSE06 missed the measured gap by 0.7 eV on average.", "The remaining notes are on the crystal's structure and ground state.", "r²SCAN can choose the wrong magnetic order, or give one to a crystal that really has none."], "caution": "Some of these results are doubtful; see the notes after them.", "structure": {"cell": {"a": 8.795, "b": 5.545, "c": 6.385, "beta": 92.53}, "sites": [["Ag", "2a", 0, 0, 0], ["Mg", "2c", 0, 0, 0.5], ["Cr", "4i", 0.3612, 0, 0.7549], ["O", "4i", 0.2327, 0, 0.5672], ["O", "4i", 0.2823, 0, 0.9737], ["O", "8j", 0.03, 0.2486, 0.2605]], "relaxed_in": "r²SCAN", "starting_structure": "a calculated one from the Alexandria database"}, "values": {"refractive_index_at_long_wavelengths": 2.29, "electronic_permittivity": 5.26, "refractive_index_at_589_nm": 1.84, "refractive_index_at_589_nm_by_polarisation": {"at 3° from c": 1.24, "nearly perpendicular to the bc plane": 1.97, "along b": 2.3}, "birefringence_at_long_wavelengths": 0.207, "birefringence_at_589_nm": 1.056, "abbe_number": null, "onset_of_direct_absorption_at_1_per_μm_eV": 1.96, "onset_above_band_gap_eV": 0.05, "onset_of_direct_absorption_at_10_per_μm_eV": 1.97, "direct_absorption_at_589_nm_per_μm": 15, "efficiency_of_an_ideal_solar_cell_0.5_μm_thick_by_direct_absorption_percent": 20.6}, "ground_state": {"method": "r²SCAN", "program": "dft", "energy_above_hull_meV_per_atom": 24, "magnetic_order": "antiferromagnetic"}, "notes_on_the_results": {"notes": ["Every transition is moved up by 1.20 eV, which makes the least direct gap 1.96 eV, as in HSE06. The band gap in HSE06 is 1.91 eV, and without phonons nothing is absorbed between the two.", "The transition across r²SCAN's least direct gap is weak: its Kane energy 2|p|²/m is 0.07 eV, as a mean over polarisations. The first transition at that point whose mean Kane energy is 1 eV or more lies 2.92 eV higher. But absorption is strong just above that gap, so the transition across the least direct gap doesn't describe the edge.", "Up to 9 eV, the mean ε₂, smoothed by 0.1 eV, has 5 peaks, of which the lowest in energy and the most prominent are 2.9 at 2.0 eV, 3.5 at 3.5 eV, 6.4 at 4.8 eV and 5.1 at 7.1 eV.", "Light of 589 nm lies above the direct gap, so the index there is the real part of a complex one, which we haven't tested and which can change fast with the wavelength. The mean index doesn't rise from 656 nm to 486, where it is 2.78 and 2.57, so it has no Abbe number.", "The mean indices, the absorption, its onsets and the efficiency are from n and k averaged over the three principal polarisations, whose permittivities are the eigenvalues of the complex tensor. The electronic permittivity is the mean of those eigenvalues in the static limit, and so needn't be the mean index squared. At 589 nm the three polarisations have indices of 1.25, 1.96 and 2.30, and coefficients 4πk/λ of 41, 1.2 and 3.2 per μm. Where the polarisations differ much, a real film or powder can be far from their mean, depending on its grains' size and orientation. Strong transitions at lower photon energies push at least one polarisation's ε₁ near or below zero there. Local fields and those transitions' lifetimes would move and weaken that resonance, so the values at this wavelength are only rough.", "Sunlight (AM1.5G) offers 16.7 mA/cm² above the band gap of 1.91 eV, of which a film 500 nm thick on a mirror, with no reflection at its front, absorbs 13.9. With only the radiative loss of a perfect absorber with that gap, a film's efficiency would be 20.6%. That is as uncertain as the absorption near the edge.", "The shift exceeds the gap that it corrects, so the strength of the absorption near the edge is uncertain. Where that absorption is strong, the index is uncertain too, even at long wavelengths. In a magnet one shift for all transitions is crude, and those within an ion's own shell, which colour many such crystals, are missing.", "The remaining notes are on the crystal's structure and ground state.", "The crystal's relaxation began in space group P-3m1 with 12 atoms in the primitive cell, and didn't keep that symmetry.", "Without a U, the gap in r²SCAN of a compound with moments on an open d shell can be several times too narrow."]}, "run_times": {"this_property": ["HSE06 single point with band energies (24 atoms, 30 k-points, bands at 8 k-points, spin-polarised): 62 s on 16 vCPUs (AMD EPYC).", "r²SCAN single point with independent-particle optics (24 atoms, 135 k-points, 194 bands, k·p interpolation between the k-points, spin-polarised): 77 s on 16 vCPUs (AMD EPYC).", "r²SCAN single point with independent-particle optics (24 atoms, 135 k-points, 1 k-point for the optics, 51 empty bands, spin-polarised): 49 s on 16 vCPUs (AMD EPYC).", "Together these used 50 vCPU-minutes."]}}